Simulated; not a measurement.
{"formula": "C12H12N4O8P2Zn2", "space_group": "P2_1/c", "property": "effective masses", "method": {"name": "r²SCAN+rVV10 without spin–orbit coupling or phonons, as the bare bands' conductivity masses, averaged over each edge's carriers at 300 K", "program": "The DFT code and BoltzTraP2 26.3.1"}, "notes": ["A carrier's mass is the harmonic mean over directions.", "The distance to the next band is the least at one k-point, among the states within 0.1 eV of the edge.", "Values are capped at 50 mₑ. A heavier mass is only rough, and the interpolation's noise can make it far too light.", "The remaining notes are on the crystal's structure and ground state.", "The gap in r²SCAN+rVV10 is typically 20 to 30% too narrow, by our tests."], "caution": "Some of these results are doubtful; see the notes after them.", "values": {"electron_mass_mₑ": 10, "electron_masses_by_direction_mₑ": {"at 16° from c": 3.9, "at 16° from the normal to the bc plane": 34, "along b": "over 50"}, "electron_density_of_states_mass_mₑ": 11, "effective_density_of_conduction_states_at_300_K_per_cm3": 9.2e+20, "conduction_bottom_at": "Γ", "distance_to_the_next_conduction_band_eV": 0.0, "hole_mass_mₑ": 15, "hole_masses_by_direction_mₑ": {"at 16° from c": 6.4, "at 16° from the normal to the bc plane": 23, "along b": "over 50"}, "hole_density_of_states_mass_mₑ": 17, "effective_density_of_valence_states_at_300_K_per_cm3": 1.8e+21, "valence_top_at": "Γ", "distance_to_the_next_valence_band_eV": 0.0}, "structure": {"cell": {"a": 5.233, "b": 19.994, "c": 8.338, "beta": 117.82}, "sites": [["Zn", "4e", 0.1506, 0.1899, 0.3774], ["C", "4e", 0.0019, 0.0692, 0.9744], ["C", "4e", 0.055, 0.107, 0.6474], ["C", "4e", 0.0807, 0.5438, 0.4021], ["C", "4e", 0.0809, 0.025, 0.8763], ["C", "4e", 0.3338, 0.0189, 0.6873], ["C", "4e", 0.3363, 0.0592, 0.5566], ["P", "4e", 0.482, 0.7206, 0.2966], ["O", "4e", 0.2287, 0.6991, 0.331], ["O", "4e", 0.2473, 0.2305, 0.0239], ["O", "4e", 0.401, 0.7087, 0.6975], ["O", "4e", 0.4688, 0.1704, 0.3246], ["N", "4e", 0.156, 0.05, 0.7451], ["N", "4e", 0.1601, 0.1133, 0.5319], ["H", "4e", 0.0095, 0.1228, 0.9578], ["H", "4e", 0.0921, 0.6411, 0.8373], ["H", "4e", 0.1416, 0.5782, 0.3256], ["H", "4e", 0.3237, 0.7095, 0.5645], ["H", "4e", 0.4446, 0.5271, 0.2471], ["H", "4e", 0.4552, 0.055, 0.4811]], "relaxed_in": "r²SCAN+rVV10", "starting_structure": "a measured one from the Crystallography Open Database"}, "ground_state": {"method": "r²SCAN+rVV10", "program": "dft", "energy_above_hull_meV_per_atom": 175, "magnetic_order": "none"}, "notes_on_the_results": {"notes": ["Electrons, whose edge lies at Γ: 3.89 mₑ at 16° from c, 33.7 at 16° from the normal to the bc plane and 1700 along b, with a harmonic mean of 10.4. Their density-of-states mass, with all bands and valleys, is 11.0 mₑ. Two bands meet at the edge, to within 5 meV.", "Holes, whose edge lies at Γ: 6.43 mₑ at 16° from c, 22.6 at 16° from the normal to the bc plane and 1100 along b, with a harmonic mean of 14.9. Their density-of-states mass, with all bands and valleys, is 16.9 mₑ. Two bands meet at the edge, to within 5 meV."], "on_the_method": {"known_error": "We have no test on bands as narrow as its electrons' and holes', whose masses depend strongly on the functional, and whose real carriers often hop as small polarons."}}, "run_times": {"this_property": ["r²SCAN+rVV10 single point with band energies, 5 runs (80 atoms, 12 k-points): from 8 s (bands at 1 k-point) to 2.7 min (bands at 320 k-points) on 16 vCPUs (AMD EPYC), summing to 6.8 min.", "BoltzTraP2, band interpolation and Boltzmann transport (80 atoms, 14 bands, 142 irreducible k-points): 5 s on 4 vCPUs (AMD EPYC).", "Together these used 1.8 vCPU-hours."]}}